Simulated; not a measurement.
{"formula": "ZrFe5Si3", "space_group": "P4/mmm", "property": "magnetic moments under pressure", "method": {"name": "r²SCAN, from cells of slightly less and more volume with the shape and atoms relaxed, at 0 K", "program": "dft", "known_error": "In our tests of r²SCAN on three strongly magnetic metals, the net moment's fall with pressure was within 12% of the measured one in two of them, but three times too small in YFe₂, and in 29 crystals whose d ln m/d ln V was 1 or more, another meta-GGA found no magnetic order in half, and typically differed by a factor of two in the rest."}, "notes": ["The remaining notes are on the crystal's structure and ground state.", "r²SCAN puts the magnetic metals Cr, Fe and Co too low in energy beside many of their compounds, so one that has been made can seem unstable, most of all where that element is among its competing phases.", "r²SCAN can give a metal moments that are too large, or that the real one lacks, and can choose the wrong order."], "caution": "The crystal's structure or ground state is in some doubt; see the notes after the results.", "values": {"log_moment_slope_with_log_volume": 0.78, "hydrostatic_bulk_modulus_GPa": 166}, "structure": {"cell": {"a": 3.662, "c": 8.728}, "sites": [["Zr", "1a", 0, 0, 0], ["Fe", "1d", 0.5, 0.5, 0.5], ["Fe", "4i", 0, 0.5, 0.3021], ["Si", "1b", 0, 0, 0.5], ["Si", "2h", 0.5, 0.5, 0.1337]], "relaxed_in": "r²SCAN", "starting_structure": "a calculated one, made by putting other elements into a structure from the Materials Project or the Crystallography Open Database and relaxing it with the learned potential PET-OMat"}, "ground_state": {"method": "r²SCAN", "program": "dft", "energy_above_hull_meV_per_atom": 13, "magnetic_order": "antiferromagnetic"}, "notes_on_the_results": {"notes": ["With 2% less and more volume (steps of 0.02 in ln V), and the shape and atoms relaxed, in the same magnetic order, the pressure changes by +3.47 and −3.18 GPa, which is a bulk modulus of 166 GPa. Each 1% of volume changes a by 0.37% and c by 0.26%.", "The integral of the spin density's size, which is 1.52 μB per atom, changes by −1.57% when squeezed and by +1.54% when stretched, so d ln m/d ln V is 0.78.", "The remaining notes are on the crystal's structure and ground state.", "The crystal's relaxation moved far from the starting structure."]}, "run_times": {"this_property": ["r²SCAN relaxation in a fixed cell, 7 runs (18 atoms, 392 k-points, spin-polarised): from 27 s (1 step) to 69 s (4 steps) on 16 vCPUs (AMD EPYC), summing to 6.3 min."]}}